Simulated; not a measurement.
{"formula": "Ba2CuReO6", "space_group": "R-3m", "property": "electric field gradients and quadrupole couplings", "method": {"name": "r²SCAN", "program": "dft", "known_error": "In our tests on 74 crystals, 83 quadrupole couplings of various elements lay typically 10% from the measured ones, and within 25% four times in five, though small ones can be far off."}, "notes": ["The gradients are for atoms at rest. Vzz is the tensor's principal value of largest size. A coupling is the size of eQVzz/h, for the isotope's tabulated quadrupole moment Q (Stone, IAEA, INDC(NDS)-0833, 2021). A site's number counts its element's sites in the structure's order. The gradients are calculated with harder PAW data than usual, which can change the gradients at elements other than Re by about a tenth.", "Spin–orbit coupling is left out, which can move the gradients at and beside Re. In our tests it moved some heavy elements' by next to nothing, and Bi's in Bi₂Se₃ by over half.", "The remaining notes are on the crystal's structure and ground state.", "r²SCAN binds monovalent Cu in oxides too weakly against divalent Cu and the metal, by about 0.1 eV for each Cu atom in our test against measurement. So it makes Cu₂O unstable against CuO and Cu, though the real one is stable.", "r²SCAN puts Cu's and Ag's filled d levels too high, so such a compound's gap is typically 0.8 to 1.5 eV too narrow, and can close."], "structure": {"cell": {"a": 5.829, "c": 28.408}, "sites": [["Ba", "6c", 0, 0, 0.1273], ["Ba", "6c", 0, 0, 0.2792], ["Cu", "6c", 0, 0, 0.394], ["Re", "3a", 0, 0, 0], ["Re", "3b", 0, 0, 0.5], ["O", "18h", 0.1512, 0.8488, 0.0391], ["O", "18h", 0.1534, 0.8466, 0.462]], "relaxed_in": "r²SCAN", "starting_structure": "a calculated one from the Alexandria database"}, "values": {"sites": {"Ba1": {"Vzz_1e21_V_per_m2": -0.97, "asymmetry": 0.0, "isotope": "137Ba", "quadrupole_coupling_size_MHz": 5.51, "highest_NQR_line_MHz": 2.75}, "Ba2": {"Vzz_1e21_V_per_m2": 1.53, "asymmetry": 0.0, "isotope": "137Ba", "quadrupole_coupling_size_MHz": 8.74, "highest_NQR_line_MHz": 4.37}, "Cu": {"Vzz_1e21_V_per_m2": 5.4, "asymmetry": 0.0, "isotope": "63Cu", "quadrupole_coupling_size_MHz": 28.7, "highest_NQR_line_MHz": 14.4}, "Re1": {"Vzz_1e21_V_per_m2": -4.28, "asymmetry": 0.0, "Vzz_axis": "along c", "isotope": "187Re", "quadrupole_coupling_size_MHz": 201, "highest_NQR_line_MHz": 60.3}, "Re2": {"Vzz_1e21_V_per_m2": 7.09, "asymmetry": 0.0, "Vzz_axis": "along c", "isotope": "187Re", "quadrupole_coupling_size_MHz": 333, "highest_NQR_line_MHz": 99.8}, "O1": {"Vzz_1e21_V_per_m2": 4.04, "asymmetry": 0.03, "isotope": "17O", "quadrupole_coupling_size_MHz": 2.5, "highest_NQR_line_MHz": 0.75}, "O2": {"Vzz_1e21_V_per_m2": -1.42, "asymmetry": 0.14, "isotope": "17O", "quadrupole_coupling_size_MHz": 0.878, "highest_NQR_line_MHz": 0.262}}}, "ground_state": {"method": "r²SCAN", "program": "dft", "energy_above_hull_meV_per_atom": 26, "magnetic_order": "none"}, "notes_on_the_results": {"notes": ["By Löwdin's projections, Re1's d orbitals hold 4.61 electrons, and dxy + dx²−y² − (dxz + dyz)/2 − dz² is −0.03, with z along the axis of Vzz; Re2's d orbitals hold 4.56 electrons, and dxy + dx²−y² − (dxz + dyz)/2 − dz² is +0.07, with z along the axis of Vzz. These counts move charge from anions to cations, so they compare only between sites with like neighbours, and to about 0.03 electron. A positive imbalance makes Vzz more positive, but uneven p orbitals, which aren't counted, often outweigh it."]}, "run_times": {"this_property": ["r²SCAN single point with electric field gradients (20 atoms, 196 k-points, 800 eV cutoff): 3.9 min on 4 vCPUs (Intel Xeon).", "r²SCAN single point (20 atoms, 196 k-points): 65 s on 4 vCPUs (Intel Xeon).", "Together these used 20 vCPU-minutes."]}}